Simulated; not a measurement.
{"film": "amorphous WO₃", "guest": "Y", "charge": "+3", "method": "Plane-wave PAW DFT in our DFT code, at Γ, in fixed periodic cells with one added atom of the guest. Many starts were proposed by a learned potential, and r²SCAN found every structure here, with a cutoff of 330 eV, coarse grids and a held total spin. Energies are single points at those structures, with a free spin and the program's search for lower electronic states, in r²SCAN, r²SCAN+rVV10 and PBEsol at 570 eV, and in HSE06 and DD-PBE0 at 510 eV. (The cutoffs are smooth, and the program's warnings quote their upper ends, 10% higher.) Another method may prefer another site, spin or path than r²SCAN's. DD-PBE0 is PBE0 with 1/ε∞ of exact exchange, here 0.29. A full shell with a wide gap was tested for a magnetic state only in r²SCAN. There is no spin–orbit coupling, and no thermal or zero-point term. A cell's highest filled and lowest empty Kohn–Sham levels are given where they lie at the guest, shifted for its images, which can put them outside the gap.", "cells": "The film is modelled by 6 periodic cells, with no surface, which were chosen from 7 for a low energy and a wide gap. First the learned potential PET-MAD-S 1.6 quenched them from the melt at a median rate of about 70 K/ps, with springs to keep hot anions from pairing. r²SCAN, in an earlier build of our DFT code, then aged each by keeping whichever of over 100 local disturbances lowered it, and r²SCAN+rVV10 relaxed it to zero stress. The cells that are wide enough to use are open ones, with large voids and many terminal O. This record uses 2 of them.", "check_against_measurements": "This film and charge haven't been checked. In the method's main check, which it missed, singly charged ions' barriers in SiO₂ and As₂Se₃ were about a quarter too low. Six looser comparisons were from 56% too low to 31% too high, and four disputed or doubtful measurements were missed by factors of 2 to 9.", "known_errors": "Cells' barriers scatter by a median 21% of their mean. A missed chain leaves a barrier too high, and a missed site too low. Searched twice as hard from another seed, 11 barriers under 2.8 eV moved by a mean of 7% (37% at worst). Higher ones are usually too high: 11 moved by a mean of 12% (39% at worst), mostly downwards. The RPA, at r²SCAN's structures, differed from 113 full shells' barriers by a mean of 4%, and VASP's r²SCAN from 14 barriers by 1%. In cells four times as large, 9 barriers at charge +1 moved by a mean of 1.4%, and 3 other saddles weren't found again. Real films have rarer and deeper traps, and other defects, than a few small cells do.", "film_alone": {"atoms_in_a_cell": {"O": 81, "W": 27}, "density_g_per_cm3": 5.0, "gap_at_Γ_eV": {"r²SCAN": 2.71, "r²SCAN+rVV10": 2.71, "PBEsol": 2.35, "HSE06": 3.7, "DD-PBE0": 4.81}}, "definitions": "A cell's barrier is the highest top on the lowest chain of hops found that takes the guest from its lowest site to a site at least 10 Å away, and counts from the lowest site. The search, in r²SCAN, pulled the guest from the low sites in many directions, ran elastic bands between some of them, converged the saddles that mattered, and relaxed to both sides of each. The other methods were run only at the first site and r²SCAN's one or two highest tops, so they can miss their own highest. It's that atom's own barrier, with no field and no other defect. The charge is the whole cell's, and the barrier has no correction for its images. The film's strain energy is that of its atoms as they stand, with the guest taken away, over the untouched film. Its lasting change compares the last site with the first, each emptied and relaxed. Two of the film's atoms count as bonded up to 0.33 Å over their covalent radii's sum, unless both are Si, Ge, B or P and they share two or more N, O or C neighbours. A bond is listed as broken or made only if their distance also changes by over 0.5 Å, and a metal's contacts with metals, Si or Ge aren't listed.", "this_charge's_mean_energy_over_the_stablest_at_mid-gap_eV": {"r²SCAN": 0.0, "HSE06": 0.0}, "methods_spread_percent_of_r²SCAN's": 12, "methods_agree_on_the_cells'_order": true, "by_cell": {"cell 1": {"search": "12 paths that a learned potential proposed, 349 pulls and 18 bands met 237 sites and 71 converged saddles, in 23,543 force calls, of which the last 165 gained little or nothing.", "r²SCAN": {"lowest_site": {"film's_bonds_changed": {"broken": {"W–O": 8}, "made": {"W–O": 8}}, "neighbours_Å": "O 2.15, O 2.24, O 2.27, O 2.28, O 2.33", "guest's_Bader_charge_e": 2.35, "cell's_moment_μB": 0, "film's_strain_energy_eV": 2.57, "atoms_within_3.6_Å_of_the_guest_xyz": "O 1.55 -1.40 -0.50; O -1.38 -0.18 -1.75; O 0.40 0.69 2.12; O 0.40 2.02 -0.98; O -1.49 -0.89 1.55; W -1.00 0.02 2.97; O -3.00 1.73 0.31"}, "highest_top": {"distance_from_the_lowest_site_Å": 7.0, "film's_bonds_changed_since_then": {"broken": {"W–O": 4}, "made": {"W–O": 3}}, "neighbours_Å": "O 2.07, O 2.10, O 2.11", "guest's_Bader_charge_e": 2.38, "cell's_moment_μB": 0, "film's_strain_energy_eV": 1.66, "atoms_within_3.6_Å_of_the_guest_xyz": "O -1.05 -1.32 1.20; O -1.59 0.77 -1.13; O 1.70 1.21 0.32; O -0.55 3.40 0.92; O 2.66 0.79 -2.28"}, "hops": [{"top_eV": 1.84, "neighbours_at_the_top_Å": "O 2.12, O 2.23, O 2.26, O 2.48, O 2.96", "next_site_eV": 0.31, "neighbours_there_Å": "O 2.16, O 2.27, O 2.28, O 2.33, O 2.33, O 2.38", "guest_moves_Å": 5.8, "film's_largest_move_Å": 2.7, "lesser_sites_passed": 6}, {"top_eV": 2.07, "neighbours_at_the_top_Å": "O 2.07, O 2.10, O 2.11", "next_site_eV": 1.47, "neighbours_there_Å": "O 2.14, O 2.15, O 2.17, O 2.35", "guest_moves_Å": 3.2, "film's_largest_move_Å": 1.4, "lesser_sites_passed": 2}, {"top_eV": 1.77, "neighbours_at_the_top_Å": "O 2.13, O 2.21, O 2.24, O 2.39, O 2.92", "next_site_eV": 1.24, "neighbours_there_Å": "O 2.15, O 2.24, O 2.31, O 2.36, O 2.38", "guest_moves_Å": 0.6, "film's_largest_move_Å": 1.3}, {"top_eV": 1.58, "top_is": "the highest point of a pull or a band, as no saddle converged", "neighbours_at_the_top_Å": "O 2.16, O 2.20, O 2.23, O 2.46, O 2.99", "next_site_eV": 0.59, "neighbours_there_Å": "O 2.19, O 2.20, O 2.26, O 2.36, O 2.55", "guest_moves_Å": 1.4, "film's_largest_move_Å": 1.7, "lesser_sites_passed": 1}, {"top_eV": 1.32, "neighbours_at_the_top_Å": "O 2.15, O 2.18, O 2.21, O 2.39", "next_site_eV": 1.03, "neighbours_there_Å": "O 2.22, O 2.23, O 2.29, O 2.31, O 2.46", "guest_moves_Å": 1.3, "film's_largest_move_Å": 1.8}, {"top_eV": 1.72, "neighbours_at_the_top_Å": "O 2.18, O 2.25, O 2.28, O 2.37, O 2.71, O 2.74", "next_site_eV": 1.65, "neighbours_there_Å": "O 2.16, O 2.25, O 2.31, O 2.32, O 2.40", "guest_moves_Å": 1.2, "film's_largest_move_Å": 1.8, "lesser_sites_passed": 1}], "film's_bonds_changed_at_the_end": {"broken": {"W–O": 4}, "made": {"W–O": 3}}, "lasting_change_in_the_film_eV": -0.34}}, "cell 2": {"search": "6 paths that a learned potential proposed, 277 pulls and 18 bands met 248 sites and 38 converged saddles, in 23,243 force calls, of which the last 5,277 gained little or nothing.", "r²SCAN": {"lowest_site": {"film's_bonds_changed": {"broken": {"W–O": 12}, "made": {"W–O": 6}}, "neighbours_Å": "O 2.19, O 2.21, O 2.24, O 2.26, O 2.29", "guest's_Bader_charge_e": 2.39, "cell's_moment_μB": 0, "film's_strain_energy_eV": 2.81, "atoms_within_3.6_Å_of_the_guest_xyz": "O -0.03 0.95 1.97; O -1.13 -1.63 0.99; O 1.33 1.51 -0.99; O -1.95 0.87 -0.75; O 2.00 -0.70 0.87"}, "highest_top": {"distance_from_the_lowest_site_Å": 4.7, "film's_bonds_changed_since_then": {"broken": {"W–O": 6}, "made": {"W–O": 11}}, "neighbours_Å": "O 2.08, O 2.11, O 2.20", "guest's_Bader_charge_e": 2.34, "cell's_moment_μB": 0, "film's_strain_energy_eV": 3.5, "atoms_within_3.6_Å_of_the_guest_xyz": "O -1.56 -1.37 0.00; O -1.61 1.25 0.54; O 0.90 -2.00 -0.16; W -0.54 -3.06 -0.20; O 3.22 -0.93 0.75"}, "hops": [{"top_eV": 2.84, "top_is": "the highest point of a pull or a band, as no saddle converged", "neighbours_at_the_top_Å": "O 2.15, O 2.16, O 2.29, O 2.48, O 2.54, O 2.66", "next_site_eV": 1.52, "neighbours_there_Å": "O 2.13, O 2.18, O 2.27, O 2.29, O 2.62", "guest_moves_Å": 0.8, "film's_largest_move_Å": 2.5, "lesser_sites_passed": 1}, {"top_eV": 3.08, "neighbours_at_the_top_Å": "O 2.08, O 2.11, O 2.17, O 3.06", "next_site_eV": 1.26, "neighbours_there_Å": "O 2.16, O 2.17, O 2.27, O 2.31, O 2.42", "guest_moves_Å": 2.4, "film's_largest_move_Å": 1.7, "lesser_sites_passed": 1}, {"top_eV": 2.47, "neighbours_at_the_top_Å": "O 2.04, O 2.11, O 2.17", "next_site_eV": 1.18, "neighbours_there_Å": "O 2.12, O 2.20, O 2.28, O 2.29, O 2.68", "guest_moves_Å": 2.4, "film's_largest_move_Å": 2.5, "lesser_sites_passed": 4}, {"top_eV": 2.44, "neighbours_at_the_top_Å": "O 2.04, O 2.13, O 2.22", "next_site_eV": 1.14, "neighbours_there_Å": "O 2.13, O 2.17, O 2.18, O 2.27", "guest_moves_Å": 2.5, "film's_largest_move_Å": 1.3, "lesser_sites_passed": 3}, {"top_eV": 2.18, "neighbours_at_the_top_Å": "O 2.10, O 2.11, O 2.31", "next_site_eV": 0.25, "neighbours_there_Å": "O 2.24, O 2.25, O 2.28, O 2.35, O 2.37, O 2.42, O 2.58", "guest_moves_Å": 4.0, "film's_largest_move_Å": 2.2, "lesser_sites_passed": 2}, {"top_eV": 3.16, "neighbours_at_the_top_Å": "O 2.08, O 2.11, O 2.20", "next_site_eV": 1.03, "neighbours_there_Å": "O 2.16, O 2.30, O 2.31, O 2.38, O 2.43, O 2.58", "guest_moves_Å": 9.7, "film's_largest_move_Å": 2.7, "lesser_sites_passed": 18}], "film's_bonds_changed_at_the_end": {"broken": {"W–O": 8}, "made": {"W–O": 13}}, "lasting_change_in_the_film_eV": -0.3}}}, "doubts": ["Some of these results are doubtful; see the notes after them."], "notes_on_the_results": {"doubts": ["The search in cell 1 was still finding lower chains or sites near its end."]}, "run_times": ["further relaxations at one charge, in r²SCAN at the searches' cutoff, in our DFT code, 2 runs (109 atoms): 131 to 156 s each on one H100.", "a stretch of the search for hops, in r²SCAN at the searches' cutoff, in our DFT code, 8 runs (109 atoms): 84 to 1,256 s each on one H100.", "bands that could complete a lower chain, in r²SCAN at the searches' cutoff, in our DFT code, 4 runs (109 atoms): 31 to 49 s each on one H100.", "searches for saddles and their ends with a learned potential, and not DFT, 4 runs (109 atoms): 303 to 813 s each on one shared H100.", "saddles from proposed paths, in r²SCAN at the searches' cutoff, in our DFT code, 2 runs (109 atoms): 255 to 351 s each on one H100.", "single points in r²SCAN, with the search for lower states, in our DFT code, 8 runs (108 to 109 atoms): 322 to 1,250 s each on 8 vCPUs (AMD EPYC 9755).", "single points in r²SCAN, then r²SCAN+rVV10, then PBEsol, with the search for lower states, in our DFT code, 5 runs (109 atoms): 185 to 274 s each on 8 vCPUs (AMD EPYC 9755).", "single points in HSE06, then DD-PBE0, with the search for lower states, in our DFT code, 5 runs (109 atoms): 21 to 28 s each on one H100.", "relaxations of the film with the guest taken out, in r²SCAN at the searches' cutoff, in our DFT code, 2 runs (108 atoms): 545 to 694 s each on 4 vCPUs (AMD EPYC 9755)."]}